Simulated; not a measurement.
{"formula": "AlN", "space_group": "F-43m", "property": "a first look at the phonon spectrum and its stability", "method": {"name": "harmonic phonons in a learned potential, starting from the crystal as relaxed in r²SCAN", "program": "the learned potential PET-OMat", "settings": {"potential": "PET-OMat"}, "run_in": "PET-OMat", "by_quantity": ["standard entropy: PET-OMat, harmonic, on a structure that the potential relaxed and DFT didn't, at 298 K", "heat capacity: PET-OMat, harmonic, at constant volume, on a structure that the potential relaxed and DFT didn't, at 298 K", "highest phonon at Γ without LO–TO splitting: PET-OMat, harmonic, on a structure that the potential relaxed and DFT didn't"], "in_general": "The potential, and not DFT, relaxes the crystal. Force constants come from moving each atom in a supercell. A potential has no electric fields or spins, so the LO–TO splitting is missing. In PET-MAD, 14 of 217 non-magnetic crystals known at room temperature have imaginary modes, and nine in ten of the stable ones' entropies lie within 8% of measured ones (CRC Handbook; Robie and Hemingway, 1995). The potential gives the forces, and no DFT is run. Our own scripts relax the crystal, and find the force constants and frequencies at the calculated wavevectors. phonopy interpolates, and the scripts sum over its modes."}, "notes": ["Dispersion: every mode's frequency in cm⁻¹ along three lines from Γ, in the reciprocal axes of the conventional cell, up to the wave that doubles the primitive cell. A point with * is interpolated."], "values": {"has_no_imaginary_phonon_by_a_learned_potential": true, "lowest_optical_phonon_at_Γ_(negative_if_imaginary)_by_a_learned_potential_in_cm⁻¹": 635, "highest_phonon_at_Γ_without_the_LO_shift_by_a_learned_potential_in_cm⁻¹": 635, "lowest_phonon_among_the_waves_that_double_the_cell_(negative_if_imaginary)_by_a_learned_potential_in_cm⁻¹": 228, "most_imaginary_phonon_(negative_or_0_if_there_is_none)_by_a_learned_potential_in_cm⁻¹": 0, "top_of_the_phonon_spectrum_by_a_learned_potential_in_cm⁻¹": 835, "mean_phonon_frequency_by_a_learned_potential_in_cm⁻¹": 509, "ratio_of_the_lowest_phonon_gap's_upper_edge_to_its_lower_(1_if_there_is_no_gap)_by_a_learned_potential": 1.09, "zero-point_energy_by_a_learned_potential_in_meV_per_atom": 94.7, "vibrational_entropy_at_298_K_by_a_learned_potential_in_J/(K·mol_of_atoms)": 10.4, "harmonic_heat_capacity_at_298_K_by_a_learned_potential_in_J/(K·mol_of_atoms)": 15.4}, "structure": {"cell": {"a": 4.37}, "sites": [["Al", "4a", 0, 0, 0], ["N", "4c", 0.25, 0.25, 0.25]], "relaxed_in": "r²SCAN", "starting_structure": "a calculated one from the Materials Cloud three-dimensional crystals database, as copied in the data set Massive Atomic Diversity"}, "notes_on_the_results": {"notes": ["Harmonic phonons in the learned potential PET-OMat, which learned PBE, from moving each atom in a supercell at least 15 Å across. The potential itself relaxed the crystal, to 10.66 Å³ per atom, and every value here is for that structure, which DFT didn't relax. The potential has no electric fields, so a polar insulator's LO–TO splitting is missing, and the top of its spectrum may be too low.", "Stability: no mode is imaginary at the wavevectors that were calculated, and the interpolation finds none between them, though it can miss a weak instability to a uniform strain.", "At Γ the optical modes are at 635 (×3) cm⁻¹. The whole spectrum's top is 835 cm⁻¹.", "On the zone's boundary, where a wave doubles the cell, the lowest mode at each point is 228 cm⁻¹ at L and 331 cm⁻¹ at X. The softest has 71% of its kinetic energy on Al and 29% on N, and moves the atoms mostly across the wavevector. Al moves furthest.", "Branches, with each element's share of their kinetic energy: 3 from 0 to 575 cm⁻¹ (79% Al, 21% N); 3 from 626 to 835 cm⁻¹ (79% N, 21% Al). The gap between them is 51 cm⁻¹ wide, and the frequency of its upper edge is 1.09 times that of its lower edge.", "The mean frequency is 509 cm⁻¹. By element it is 420 for Al and 598 for N. At 298 K the root-mean-square displacement along one axis is 0.056 Å for Al and 0.059 Å for N.", "The zero-point energy is 94.7 meV per atom, and the vibrational free energy, with it, is 83 meV per atom at 298 K, 28 at 600 K and −96 at 1000 K. At 298 K the entropy is 10.4 and the heat capacity at constant volume 15.4 J/(K·mol of atoms), which is 62% of 3R. These leave out anharmonicity, thermal expansion and any part of the electrons or spins.", "Along (ζ, 0, 0), ζ = 0: 0 (×3), 635 (×3); ζ = 1/4*: 150 (×2), 171, 644 (×2), 763; ζ = 1/2: 242 (×2), 345, 640 (×2), 809; ζ = 3/4*: 307 (×2), 492, 639 (×2), 749; ζ = 1: 331 (×2), 575, 639 (×2), 691.", "Along (ζ, ζ, 0), ζ = 0: as above; ζ = 1/4: 128, 193, 273, 630, 641, 827; ζ = 1/2: 242, 354, 444, 626, 661, 743; ζ = 3/4: 311, 409, 520, 633, 645, 699; ζ = 1: 331 (×2), 575, 639 (×2), 691.", "Along (ζ, ζ, ζ), ζ = 0: as above; ζ = 1/8*: 103 (×2), 187, 637 (×2), 754; ζ = 1/4*: 170 (×2), 344, 638 (×2), 822; ζ = 3/8*: 210 (×2), 499, 632 (×2), 744; ζ = 1/2: 228 (×2), 565, 628 (×2), 709."]}, "run_times": {"this_calculation": ["The learned potential PET-OMat, relaxation, and finite-displacement phonons in a supercell (256 atoms, 12 displacements): 11 s on 4 vCPUs (AMD EPYC).", "phonopy, phonon spectrum and thermal properties from given force constants (2 atoms): 2 s on 4 vCPUs (AMD EPYC).", "phonopy, phonon dispersion from given force constants (2 atoms): 2 s on 4 vCPUs (AMD EPYC).", "Together these used 60 vCPU-seconds."]}}